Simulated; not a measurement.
{"formula": "Ba4CaCu3O9", "space_group": "Pm-3n", "property": "band gap", "method": {"name": "HSE06, without phonons or spin–orbit coupling", "program": "dft", "known_error": "In our tests HSE06 closed several narrow gaps, of up to 0.3 eV, and an optical one of 0.75 eV. A zero can also be false where the real crystal has a lower symmetry."}, "notes": ["The calculation keeps the crystal's symmetry, so it could miss a gap that needs orbitals or charges to order, or atoms to pair."], "caution": "The crystal's structure or ground state is in some doubt; see the notes after the results.", "structure": {"cell": {"a": 8.058}, "sites": [["Ba", "8e", 0.25, 0.25, 0.25], ["Ca", "2a", 0, 0, 0], ["Cu", "6b", 0, 0.5, 0.5], ["O", "6c", 0.25, 0, 0.5], ["O", "12f", 0.2785, 0, 0]], "relaxed_in": "r²SCAN", "starting_structure": "a guess, made by putting other elements into another crystal's structure, and relaxing or resizing it with learned potentials"}, "values": {"band_gap_eV": 0.0}, "ground_state": {"method": "r²SCAN", "program": "dft", "energy_above_hull_meV_per_atom": 15, "band_gap_eV": 0.0, "magnetic_order": "none"}, "notes_on_the_results": {"notes": ["The remaining notes are on the crystal's structure and ground state.", "By the formula's charges, there are holes on its Cu or its anions, which r²SCAN may spread too far. So the real crystal may have moments or a gap, as most other salts with such holes do in our calculations."]}, "run_times": {"this_property": ["HSE06 single point with band energies (34 atoms, 32 k-points, bands at 1 k-point): 24 s on 32 vCPUs (AMD EPYC).", "HSE06 single point (34 atoms, 32 k-points): 38 s on 16 vCPUs (AMD EPYC).", "Together these used 23 vCPU-minutes."]}}